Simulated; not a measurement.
{"formula": "YAl7N8", "space_group": "Cm", "property": "point defect", "of": {"defect": "Al on Y's site"}, "method": {"name": "HSE06 supercell at one k-point, with the atoms held where r²SCAN left them after a search in PBEsol, and corrected for its size", "program": "VASP 6.6.1, with our DFT code for the band gap and the permittivities, and pydefect 0.10.1 for the correction", "known_error": "This sort of defect wasn't checked systematically, but donors' levels deeper than 0.1 eV were 0.3 eV from measured ones on average, and anion vacancies' 0.5 eV."}, "notes": ["Charges from +2 to −2 were calculated, in a supercell of 64 atoms whose images lie 9.8 Å apart. There, at one mean-value k-point, away from Γ, VASP relaxed 14 defect structures with PBEsol, and then, with r²SCAN, the best at each charge that the defect held. A relaxation stops, often at its first step in the second functional, once it is predicted to gain under 4 meV more in the first or 8 meV in the second, and that gain is counted. One that runs out of steps may have up to 50 meV left. The size correction (after Kumagai and Oba) uses a static permittivity of 8.8 to 10.2 by axis.", "An electron that might trap itself beside it wasn't sought. Places off the site weren't searched at a charge of 0, and so small an ion may lie lower at one. Only the nearest neighbours are listed, so longer bonds may be left out.", "The remaining notes are on the crystal's structure and ground state.", "The gap in r²SCAN is typically 20 to 30% too narrow, by our tests."], "caution": "Some of these results are doubtful; see the notes after them.", "structure": {"cell": {"a": 10.182, "b": 6.377, "c": 7.505, "beta": 132.21}, "sites": [["Y", "2a", 0, 0, 0], ["Al", "2a", 0.0957, 0, 0.6747], ["Al", "2a", 0.5066, 0, 0.017], ["Al", "2a", 0.5782, 0, 0.6701], ["Al", "4b", 0.2526, 0.2555, 0.5069], ["Al", "4b", 0.3453, 0.2474, 0.1841], ["N", "2a", 0.219, 0, 0.0078], ["N", "2a", 0.285, 0, 0.6752], ["N", "2a", 0.7011, 0, 0.0124], ["N", "2a", 0.7467, 0, 0.6391], ["N", "4b", 0.0348, 0.2706, 0.1953], ["N", "4b", 0.4445, 0.2547, 0.5126]], "relaxed_in": "r²SCAN", "starting_structure": "an ordered model of a disordered alloy, made by putting other elements into a structure from the Materials Project or the Crystallography Open Database and relaxing it with the learned potential PET-OMat"}, "values": {"host_band_gap_eV": 4.53, "stable_charges": null, "transition_levels": [{"charges": "+1/0", "above_valence_band_eV": null, "below_conduction_band_eV": null}]}, "ground_state": {"method": "r²SCAN", "program": "our DFT code", "energy_above_hull_meV_per_atom": 152, "magnetic_order": "none"}, "notes_on_the_results": {"notes": ["VASP then ran HSE06 on two of the defect's structures and on the perfect cell, with the atoms held. Those are the states that were stable in r²SCAN or might become so, and the hybrid hasn't tested any other charge. The valence-band top is the perfect cell's highest level, moved by r²SCAN's step from its k-point to the true top, and the gap of 4.5 eV is HSE06's by our DFT code.", "The study in r²SCAN has these doubts. A hole traps itself beside it by 0.59 eV, and in the perfect crystal by 0.49 eV, so the defect hardly binds it, and the energy and levels at a charge of +1 aren't counted. The hybrid ran only on its structures, so a level beside a charge of +1 isn't settled here either.", "As the Fermi level rises through the gap, the defect's charge seems to go from +1 to 0. (+1/0) isn't settled, and came out 0.47 eV above the valence-band top and 4.06 eV below the conduction-band bottom. No negative state was found to be stable in the gap.", "Counting from the valence-band top, the study from r²SCAN's energies, in the same gap, has (+1/0) at 0.59 eV. That study's energy at a charge of +1 isn't plain r²SCAN's, whose self-interaction tends to spread a carrier. The trapped hole's energy is taken from its orbital, as calculated in the same structure without that carrier. Not all of that study's levels are settled.", "At a charge of 0, it has 4 N at 1.87 to 1.90 Å, where Y had 4 N at 2.13 to 2.19 Å. At a charge of +1, with one unpaired electron and 71% of the atoms' spin on two N, it has 4 N at 1.87 to 1.91 Å, where Y had 4 N at 2.13 to 2.19 Å.", "With self-interaction taken out, the study in r²SCAN traps a hole 0.59 eV from the valence-band top, at a charge of +1. Methods can differ by half an eV or more on such a carrier, even on one structure.", "HSE06 often makes so wide a gap too narrow, by a few tenths of an eV or, in the widest, by over 2 eV, so levels may lie further from one edge or both than is given, and one just inside the true gap may be missed."]}, "run_times": {"this_property": ["Our DFT code, r²SCAN single point (16 atoms, 45 k-points): 6 s on 4 vCPUs (AMD EPYC).", "Our DFT code, HSE06 single point with band energies (16 atoms, 3×3×3 k-mesh, bands at 1 k-point): 25 s on 16 vCPUs (AMD EPYC).", "Our DFT code, r²SCAN single point with band energies (16 atoms, 108 k-points, bands at 4 k-points): 12 s on 4 vCPUs (AMD EPYC).", "Our DFT code, r²SCAN DFPT Γ-point phonons, permittivity and Born charges with their ground state (16 atoms, 45 k-points, 45-point k-mesh for the density and further k-points of its own for the field's response): 26 s on 16 vCPUs (AMD EPYC).", "pydefect, finite-size charge corrections, 21 runs: 1 to 3 s each on 4 vCPUs (AMD EPYC), summing to 51 s.", "Its runs, timed or not, include those on the perfect crystal, and the semilocal search for the defect's structures."]}}